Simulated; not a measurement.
{"formula": "ThCuSnH", "space_group": "P-3m1", "property": "band gap", "method": {"name": "HSE06, without phonons or spin–orbit coupling, but for the values that name the coupling", "program": "dft", "known_error": "In our tests HSE06 closed several narrow gaps, of up to 0.3 eV, and an optical one of 0.75 eV. A zero can also be false where the real crystal has a lower symmetry."}, "values": {"band_gap_eV": 0.0, "band_gap_with_spin_orbit_eV": 0.0}, "structure": {"cell": {"a": 4.358, "c": 8.789}, "sites": [["Th", "1a", 0, 0, 0], ["Th", "1b", 0, 0, 0.5], ["Cu", "2d", "1/3", "2/3", 0.2259], ["Sn", "2d", "1/3", "2/3", 0.7253], ["H", "2d", "1/3", "2/3", 0.0379]], "relaxed_in": "r²SCAN", "starting_structure": "a calculated one, made by putting other elements into a structure from the Materials Project or the Crystallography Open Database and relaxing it with the learned potential PET-OMat"}, "ground_state": {"method": "r²SCAN", "program": "dft", "energy_above_hull_meV_per_atom": 0, "band_gap_eV": 0.0, "band_gap_with_spin_orbit_eV": 0.0, "magnetic_order": "none"}, "notes_on_the_results": {"notes": ["The valence and conduction bands overlap, by at least 0.39 eV.", "When HSE06 is made self-consistent with spin–orbit coupling, any gap is still under 0.05 eV."]}, "run_times": {"this_property": ["HSE06 single point with band energies (8 atoms, 108 k-points, bands at 8 k-points): 81 s on 16 vCPUs (AMD EPYC).", "HSE06 single point (8 atoms, 108 k-points): 46 s on 16 vCPUs (Intel Xeon).", "HSE06+SOC single point with band energies (8 atoms, 108 k-points, bands at 2 k-points): 4.3 min on 16 vCPUs (Intel Xeon).", "Together these used 1.7 vCPU-hours."]}}